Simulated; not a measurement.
{"formula": "Ag3Al5", "space_group": "Amm2", "property": "orbital make-up of the electronic states", "method": {"name": "r²SCAN, with Löwdin's projections of the states", "program": "our DFT code", "known_error": "In our tests on 61 crystals, our DFT code and VASP agreed within 0.05 eV on a centre and 1 point on a share nine times in ten, but another choice of orbitals often changes a share by 10 to 60% of itself, and typically moves a centre by 0.1 eV, or by 0.3 for an early metal's d and 0.7 for a metal's p."}, "notes": ["Our DFT code projects the states on free atoms' orbitals, made orthogonal by Löwdin's method, and our own script averages over energy, so counts and shares are approximate.", "A shell's centre is the mean energy of the middle 80% of its filled states, over all its element's atoms, and its marks are the means around their 10% and 90% points. Its count includes its share of the bonds, so a formally empty shell has one too.", "Energies are from the Fermi level, and states are counted down to −12 eV, or −17 for Al 3p. A shell may have gaps between its marks, so its centre is a mean and needn't be a level. Weight in a distant band can pull a mark far out, and the centre too.", "Densities of states are of both spins, and are converged to about 5%, except beside narrow peaks and in dips. Those at the Fermi level are averaged over about 0.1 eV, so beside a steep edge they take in its tail.", "The rest of the states lies in shells that aren't named, such as most elements' outer s, or in no orbital, as between the atoms. Most metals' empty p shells aren't projected on, so their neighbours' counts and shares take in part of that weight."], "caution": "The crystal's structure or ground state is in some doubt; see the notes after the results.", "values": {"filled_shells": {"Ag 4d": {"electrons_per_atom": 9.7, "centre_eV": -5.92, "lower_mark_eV": -7.1, "upper_mark_eV": -4.5}, "Al 3p": {"electrons_per_atom": 2.3, "centre_eV": -4.37, "lower_mark_eV": -8.5, "upper_mark_eV": -0.9}}, "states_at_the_fermi_level_per_eV_per_atom": 0.31, "mean_states_per_eV_per_atom_in_ranges_from_the_fermi_level": {"−1.5 to 0 eV": 0.29, "−0.3 to 0 eV": 0.28, "0 to 0.3 eV": 0.31, "0 to 1.5 eV": 0.34}, "shares_at_the_fermi_level_percent": {"Al 3p": 53, "Ag 4d": 8, "the rest": 39}, "states_at_the_fermi_level_per_eV_per_atom_of_its_element": {"Ag 4d": 0.067, "Al 3p": 0.26}}, "structure": {"cell": {"a": 2.957, "b": 7.977, "c": 11.122}, "sites": [["Ag", "2a", 0, 0, 0], ["Ag", "4e", 0.5, 0.2445, 0.3653], ["Al", "2a", 0, 0, 0.2437], ["Al", "2a", 0, 0, 0.4987], ["Al", "2a", 0, 0, 0.745], ["Al", "4e", 0.5, 0.2502, 0.6173]], "relaxed_in": "r²SCAN", "starting_structure": "a calculated one from the Alexandria database"}, "ground_state": {"method": "r²SCAN", "program": "our DFT code", "energy_above_hull_meV_per_atom": 38, "magnetic_order": "none"}, "notes_on_the_results": {"notes": ["Within 1.5 eV of the Fermi level the density of states, per eV and atom and averaged over about 0.1 eV, is highest (0.36) at +0.60 eV. Within 1.5 eV of the Fermi level it is lowest (0.27) at −0.15 eV.", "The remaining notes are on the crystal's structure and ground state.", "Another structure of this formula, one from Alexandria in space group Cm, lies 27 meV per atom below the crystal."]}, "run_times": {"this_property": ["Our DFT code, r²SCAN single point with density of states (8 atoms, 432 k-points, 2,200-point k-mesh for the density of states): 42 s on 16 vCPUs (Intel Xeon)."]}}